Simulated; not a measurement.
{"formula": "AlSiP", "space_group": "R3m", "property": "Bader charges", "method": {"name": "r²SCAN, with Bader's analysis of the density", "program": "our DFT code", "known_error": "In our tests on over 100 crystals, our DFT code's and VASP's mean charges of an element differed by 0.01 e in the median, and by about 0.3 e at most, in perchlorates, where our DFT code's match a calculation with all the electrons."}, "notes": ["Sites are numbered by element in the order of the structure's list, and are given only where an element's atoms differ by 0.05 e or more.", "A Bader charge is not an oxidation state: in a salt it's usually smaller, and in an alloy it also counts how the atoms share the space.", "Our own script averages the atoms' charges, and gives any maximum of the density on a bond between two like atoms of a non-metal or metalloid to those atoms.", "The remaining notes are on the crystal's structure and ground state.", "The gap in r²SCAN is typically 20 to 30% too narrow, by our tests."], "structure": {"cell": {"a": 3.856, "c": 28.693}, "sites": [["Al", "3a", 0, 0, 0], ["Al", "3a", 0, 0, 0.4445], ["Si", "3a", 0, 0, 0.2194], ["Si", "3a", 0, 0, 0.9133], ["P", "3a", 0, 0, 0.1397], ["P", "3a", 0, 0, 0.3623]], "relaxed_in": "r²SCAN", "starting_structure": "a calculated one from the Alexandria database"}, "values": {"mean_charges_e": {"Al": 2.15, "Si": -0.02, "P": -2.12}, "charges_of_unlike_sites_e": {"Al1": 2.11, "Al2": 2.18, "Si1": 0.35, "Si2": -0.39, "P1": -2.06, "P2": -2.19}, "mean_basin_volumes_Å3": {"Al": 6.6, "Si": 21.4, "P": 33.5}}, "ground_state": {"method": "r²SCAN", "program": "our DFT code", "energy_above_hull_meV_per_atom": 61, "magnetic_order": "none"}, "run_times": {"this_property": ["Our DFT code, r²SCAN single point with Bader charges (6 atoms, 432 k-points): 9 s on 4 vCPUs (AMD EPYC)."]}}